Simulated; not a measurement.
{"material": "amorphous Ti₆₄Nb₂₂Hf₁₄ oxide", "family": "optical oxide films and glasses", "design": {"base": "Ti", "second": "Hf", "second_percent": 14, "third": "Nb", "third_percent": 22, "fourth": null, "fourth_percent": 0}, "nominal_atomic_percent": {"Hf": 4.5, "Nb": 7.07, "O": 67.85, "Ti": 20.58}, "method": "One cell of this glass, which learned potentials quenched from the melt and DFT then relaxed. One cell's values scatter about the glass's. Springs kept the hot anions from pairing. So fast a quench leaves more disorder than a real glass has, and the composition may really crystallise or unmix. VASP then calculated the cells in r²SCAN+rVV10 at one k-point, without spin. A cell counts as relaxed if no force is over 0.15 eV/Å. A learned potential proposes how the ions follow a strain or a field, and directions in which it slides are pinned. That can leave one cell's modulus a fifth too high. The moduli are Voigt's averages, an upper bound. Neighbours are counted within 1.32 times the cation's usual distance to its three nearest anions, and their means are over the cations. The mean bond length averages each kind of bond's median. The formation energy is from the elements' crystals and molecules, whose runs had their own cutoff and k-meshes, with no correction. The electrons' responses are plain r²SCAN's. The spectrum is of independent electrons on a finer mesh, with the empty bands raised by HSE06's shift. Tauc's line is fitted where α is 30,000 to 200,000 per cm, and no gap is given where it ends well below the cells' lowest transitions. The index is at 633 nm, from ε∞ in a finite field, with that spectrum's dispersion.", "check_against_measurements": {"summary": "Against measurements on dense films and bulk glasses of oxides and oxynitrides, this method's mean error, and its root-mean-square error in a change, were: density 1% low and 5% (45 cases); Young's modulus 18% low and 21% (29 cases); index 1% high and 3% (34 cases); dielectric constant κ 3% low and 37% (76 cases); Tauc gap 13% low and 23% (31 cases, and 1 with no value). Over amorphous materials of all sorts, they were 1% high and 2% for 50 bond lengths, and 1% high and 13% for 53 coordination numbers. No formation energy or thermal conductivity was compared.", "properties": {"density": {"bar": "met", "least_change_taken_as_resolved": "12%"}, "Young's modulus": {"bar": "missed, with an error in a change of 21% (23% among films), against a bar of 11% and 64% for predicting no change", "least_change_taken_as_resolved": "26%"}, "refractive index": {"bar": "missed, with an error in a change of 4.1% among films, against a bar of 3.5% and 19% for predicting no change", "least_change_taken_as_resolved": "7%"}, "dielectric constant κ": {"bar": "missed, with an error in a change of 37% (45% among films), against a bar of 15% and 90% for predicting no change", "least_change_taken_as_resolved": "57%"}, "Tauc gap": {"bar": "missed, with an error in a change of 23%, against a bar of 9% and 39% for predicting no change", "least_change_taken_as_resolved": "26%"}, "mean bond length": {"bar": "missed, with an error in a change of 2.7% among films, against a bar of 2% and 22% for predicting no change", "least_change_taken_as_resolved": "4%"}, "mean coordination number": {"bar": "missed, with an error in a change of 13% (15% among films), against a bar of 10% and 69% for predicting no change", "least_change_taken_as_resolved": "17%"}}}, "atoms_in_the_cell": {"Hf": 5, "Nb": 6, "O": 67, "Ti": 21}, "density_g_per_cm3": 5.121, "youngs_modulus_gpa": 126.946, "mean_coordination": 5.938, "mean_bond_length_angstrom": 1.983, "formation_energy_ev_per_atom": -3.271, "static_dielectric_constant": 25.828, "refractive_index": 2.361, "tauc_gap_ev": 4.1, "bulk_modulus_gpa": 116.125, "shear_modulus_gpa": 48.166, "electronic_dielectric_constant": 5.267, "hse06_gap_between_levels_at_gamma_ev": 4.249, "failures": [], "structure_from_the_learned_potential": {"cubic_cell_side_angstrom": 10.466, "positions_angstrom": {"Hf": [[8.67, 7.401, 7.066], [7.634, 4.467, 4.618], [7.343, 1.2, 2.864], [10.322, 10.313, 8.083], [4.996, 2.958, 8.436]], "Nb": [[0.327, 4.02, 6.314], [8.28, 0.719, 10.222], [1.892, 2.92, 9.314], [2.764, 0.923, 5.684], [6.176, 9.556, 7.865], [6.015, 6.473, 9.883]], "O": [[4.009, 2.159, 6.37], [4.063, 6.386, 9.586], [6.971, 5.392, 0.677], [5.833, 4.86, 8.611], [3.441, 9.551, 5.659], [4.541, 5.367, 1.495], [8.231, 2.142, 1.042], [3.405, 4.096, 4.402], [1.573, 9.209, 9.375], [7.496, 6.556, 8.678], [6.043, 2.964, 2.881], [7.604, 5.717, 6.269], [3.958, 9.991, 0.526], [1.675, 5.442, 9.592], [7.806, 2.247, 4.666], [0.738, 2.936, 0.318], [4.231, 9.921, 8.227], [1.311, 1.146, 8.925], [5.674, 2.947, 10.418], [6.382, 5.834, 3.702], [10.041, 7.171, 9.843], [3.665, 2.413, 2.427], [8.857, 1.303, 8.504], [7.631, 10.029, 1.286], [5.535, 0.41, 2.062], [8.086, 9.154, 7.999], [9.748, 9.971, 10.103], [6.419, 0.596, 6.716], [3.6, 1.745, 9.281], [2.456, 7.571, 7.611], [4.217, 6.036, 6.442], [8.471, 4.312, 2.731], [0.452, 3.034, 2.989], [2.06, 1.095, 3.976], [9.397, 0.522, 3.167], [5.898, 8.473, 6.401], [0.187, 6.665, 3.045], [5.895, 3.765, 5.439], [6.5, 0.346, 9.651], [9.263, 0.388, 6.208], [0.502, 9.352, 4.371], [1.492, 10.451, 6.783], [1.797, 7.286, 4.989], [7.206, 10.175, 4.258], [1.814, 5.221, 6.418], [8.831, 3.461, 6.635], [3.411, 6.673, 3.394], [3.276, 4.003, 8.201], [9.865, 4.785, 4.751], [9.843, 5.08, 0.895], [1.849, 0.912, 1.521], [5.808, 7.694, 1.242], [2.73, 9.383, 2.909], [1.997, 7.343, 1.085], [3.115, 3.679, 0.381], [4.567, 0.841, 4.309], [10.463, 8.472, 7.121], [5.263, 8.467, 3.689], [0.364, 9.028, 1.914], [5.939, 8.392, 9.486], [8.598, 8.09, 5.19], [6.858, 2.832, 7.722], [1.741, 4.88, 2.056], [9.784, 5.749, 7.611], [0.49, 3.672, 8.259], [1.195, 2.498, 5.956], [8.639, 4.204, 9.41]], "Ti": [[3.042, 10.423, 9.438], [10.34, 4.866, 2.84], [3.168, 5.921, 7.958], [4.865, 3.494, 1.399], [10.259, 5.382, 9.4], [1.807, 2.894, 1.857], [3.586, 0.401, 2.398], [1.766, 8.547, 6.314], [5.22, 6.78, 2.819], [5.44, 9.62, 4.934], [7.949, 1.769, 6.476], [4.733, 2.878, 4.503], [0.605, 8.389, 0.186], [0.709, 0.119, 2.894], [7.634, 4.627, 7.841], [2.751, 5.668, 0.728], [5.896, 9.54, 0.717], [9.089, 9.72, 4.73], [3.096, 5.765, 5.081], [1.586, 7.8, 3.111], [8.278, 4.161, 0.838]]}}, "structure_relaxed_by_dft": {"cubic_cell_side_angstrom": 10.457, "positions_angstrom": {"Hf": [[8.67, 7.39, 7.07], [7.647, 4.457, 4.619], [7.339, 1.201, 2.862], [10.311, 10.314, 8.061], [4.988, 2.957, 8.426]], "Nb": [[0.319, 4.025, 6.323], [8.272, 0.714, 10.209], [1.897, 2.935, 9.323], [2.747, 0.934, 5.684], [6.157, 9.554, 7.862], [6.005, 6.465, 9.875]], "O": [[4.014, 2.146, 6.389], [4.049, 6.374, 9.588], [6.964, 5.384, 0.676], [5.812, 4.859, 8.593], [3.434, 9.543, 5.655], [4.546, 5.368, 1.497], [8.216, 2.141, 1.04], [3.413, 4.092, 4.383], [1.575, 9.212, 9.375], [7.495, 6.548, 8.674], [6.049, 2.948, 2.881], [7.598, 5.714, 6.269], [3.95, 9.991, 0.53], [1.676, 5.39, 9.606], [7.813, 2.248, 4.657], [0.746, 2.932, 0.34], [4.217, 9.94, 8.222], [1.301, 1.16, 8.904], [5.682, 2.945, 10.406], [6.367, 5.808, 3.697], [10.047, 7.163, 9.807], [3.675, 2.398, 2.421], [8.831, 1.305, 8.487], [7.63, 10.007, 1.267], [5.537, 0.395, 2.073], [8.057, 9.137, 7.992], [9.734, 9.961, 10.077], [6.4, 0.589, 6.691], [3.588, 1.763, 9.295], [2.44, 7.545, 7.625], [4.23, 6.021, 6.419], [8.468, 4.322, 2.728], [0.452, 3.037, 3.007], [2.067, 1.104, 3.962], [9.376, 0.528, 3.147], [5.865, 8.463, 6.397], [0.183, 6.676, 3.03], [5.902, 3.756, 5.44], [6.48, 0.343, 9.641], [9.245, 0.381, 6.2], [0.499, 9.37, 4.369], [1.49, 10.428, 6.777], [1.795, 7.292, 4.976], [7.193, 10.173, 4.256], [1.824, 5.216, 6.4], [8.809, 3.465, 6.621], [3.407, 6.671, 3.38], [3.268, 4.002, 8.195], [9.868, 4.782, 4.752], [9.847, 5.064, 0.888], [1.845, 0.904, 1.519], [5.812, 7.686, 1.233], [2.743, 9.363, 2.917], [1.998, 7.332, 1.082], [3.131, 3.674, 0.393], [4.553, 0.847, 4.315], [10.454, 8.467, 7.125], [5.269, 8.457, 3.678], [0.379, 9.033, 1.907], [5.908, 8.376, 9.472], [8.594, 8.077, 5.187], [6.846, 2.821, 7.719], [1.75, 4.874, 2.067], [9.79, 5.738, 7.586], [0.475, 3.675, 8.261], [1.209, 2.496, 5.963], [8.623, 4.215, 9.401]], "Ti": [[3.028, 10.432, 9.439], [10.346, 4.893, 2.824], [3.186, 5.91, 7.938], [4.874, 3.496, 1.398], [10.248, 5.37, 9.39], [1.808, 2.886, 1.883], [3.595, 0.405, 2.393], [1.771, 8.532, 6.316], [5.225, 6.779, 2.815], [5.416, 9.609, 4.938], [7.928, 1.767, 6.48], [4.743, 2.871, 4.503], [0.605, 8.388, 0.186], [0.694, 0.132, 2.899], [7.623, 4.622, 7.83], [2.763, 5.665, 0.725], [5.891, 9.528, 0.713], [9.064, 9.705, 4.722], [3.095, 5.758, 5.061], [1.616, 7.808, 3.099], [8.271, 4.154, 0.849]]}}, "run_times": ["melt and quench on the learned potential PET-MAD-S 1.6 (with VASP's single points, to correct its pressure), 6 runs (99 to 103 atoms): 9,318 to 10,153 s each on 4 vCPUs (AMD EPYC).", "r²SCAN+rVV10 relaxation in VASP, 6 runs (99 to 103 atoms): 413 to 1,460 s each on 16 vCPUs (AMD EPYC, Intel Xeon).", "r²SCAN response to a field in VASP, 4 runs (99 to 103 atoms): 1,670 to 3,171 s each on 16 vCPUs (AMD EPYC, Intel Xeon).", "r²SCAN response to a field in VASP (again, by damped steps, as the Born charges had missed their sum rule) (103 atoms): 3,724 s on 16 vCPUs (Intel Xeon).", "r²SCAN+rVV10 force constants in VASP, 4 runs (99 to 103 atoms): 898 to 1,742 s each on 16 vCPUs (AMD EPYC).", "r²SCAN+rVV10 elastic constants in VASP, 6 runs (99 to 103 atoms): 1,043 to 2,663 s each on 16 vCPUs (AMD EPYC, Intel Xeon).", "HSE06 levels in VASP, 4 runs (99 to 103 atoms): 226 to 417 s each on 16 vCPUs (AMD EPYC, Intel Xeon).", "r²SCAN optical spectrum in VASP, 4 runs (99 to 103 atoms): 618 to 1,084 s each on 16 vCPUs (AMD EPYC, Intel Xeon)."]}